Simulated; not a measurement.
{"formula": "Zr3PdC", "space_group": "Cmcm", "property": "relaxed structure and formation energy", "method": {"name": "r²SCAN", "program": "dft", "known_error": "On alloys and other crystals with few anions or none in our tests, it missed measured formation enthalpies by 0.05 eV per atom and volumes by 1.5% on average. Its competing phases and elements may have used any of our builds. Put on one zero, their energies agreed within 0.13 meV per atom in nine of ten, but about one magnetic run in fifty ended in another state."}, "notes": ["A learned potential took the relaxation's first steps, and DFT finished it. No distortion of lower symmetry was looked for, except any that an order of spins or orbitals brings, so the crystal may be unstable against one.", "The hull is built from a list of measured and predicted phases of these elements, in the same method. Most of those were relaxed by a learned potential and then loosely by DFT, which in a few left the potential's cell as it was.", "In our tests the cohesive energies of 22 transition metals missed by 0.4 eV per atom on average, and a compound carries its elements' errors in proportion.", "The states at the Fermi level are averaged over about 0.1 eV.", "A label such as Zr1 counts that element's sites, in the structure's order.", "Our list of phases has no other structure of this formula, so none was compared."], "values": {"formation_energy_eV_per_atom": -0.731, "energy_above_hull_meV_per_atom": 0, "cohesive_energy_eV_per_atom": 6.49, "band_gap_eV": 0.0, "states_at_fermi_level_per_eV_per_atom": 0.54, "unenhanced_sommerfeld_coefficient_mJ_per_K2_per_mol_of_atoms": 1.26, "density_g_per_cm3": 7.35, "volume_Å3_per_atom": 17.72, "magnetic_order": "none", "dimensions_of_bonding": 3, "is_polar": false, "nearest_neighbours_Å": {"Zr–C": 2.3, "Zr–Pd": 2.8}, "neighbours": {"Zr1": "2 C at 2.36 Å (146° apart), 2 Pd at 2.80 Å and 10 Zr (4 at 3.23, 2 at 3.34 and 4 at 3.35 Å)", "Zr2": "2 C at 2.30 Å (93° apart), 3 Pd (2 at 2.81 and 1 at 3.14 Å) and 10 Zr at 3.16 to 3.53 Å", "Pd": "8 Zr (2 at 2.80, 4 at 2.81 and 2 at 3.14 Å)", "C": "6 Zr (4 at 2.30 and 2 at 2.36 Å) [CZr₆ octahedron, angles 87 to 93°]"}, "shortest_distances_of_other_pairs_Å": {"Pd–Pd": 3.34}, "lowest_mixture_of_other_formulas": [{"formula": "Zr3C2", "space_group": "Fddd", "share_of_atoms": 0.5, "formation_energy_eV_per_atom": -0.885, "structure_is_from": "OQMD"}, {"formula": "Zr2Pd", "space_group": "I4/mmm", "share_of_atoms": 0.3, "formation_energy_eV_per_atom": -0.49, "structure_is_from": "the Materials Project"}, {"formula": "ZrPd", "space_group": "Cmcm", "share_of_atoms": 0.2, "formation_energy_eV_per_atom": -0.68, "structure_is_from": "the Materials Project"}], "energy_above_that_mixture_meV_per_atom": -5}, "structure": {"cell": {"a": 3.344, "b": 11.757, "c": 9.015}, "sites": [["Zr", "4c", 0, 0.0583, 0.25], ["Zr", "8f", 0, 0.3738, 0.0599], ["Pd", "4c", 0, 0.7489, 0.25], ["C", "4a", 0, 0, 0]], "relaxed_in": "r²SCAN", "before_relaxation": {"source": "a calculated one from the Open Quantum Materials Database", "space_group": "Cmcm", "cell": {"a": 3.348, "b": 11.827, "c": 9.04}, "sites": [["Zr", "4c", 0, 0.0565, 0.25], ["Zr", "8f", 0, 0.3738, 0.0584], ["Pd", "4c", 0, 0.7484, 0.25], ["C", "4a", 0, 0, 0]]}}, "notes_on_the_results": {"notes": ["The formation energy is relative to ω-Zr (lower in r²SCAN than its usual form), fcc Pd (ferromagnetic in r²SCAN, unlike the real metal; the moments lower that metal by about 10 meV per Pd atom) and graphite.", "The relaxed crystal is itself among the listed phases, one from OQMD.", "No lower state came from starting with parallel spins."]}, "run_times": {"relaxation_and_ground_state": ["The learned potential PET-MAD, first guess at the structure, which DFT may not use (10 atoms): 11 s on 4 vCPUs (Intel Xeon).", "r²SCAN single point, 4 runs (10 atoms): from 10 s (81 k-points, spin-polarised) to 57 s (576 k-points) on 4 vCPUs, summing to 1.8 min.", "r²SCAN single point (10 atoms, 180 k-points, spin-polarised, light settings): 6 s on 16 vCPUs (AMD EPYC).", "r²SCAN relaxation (10 atoms, 288 k-points, 6 steps): 30 s on 4 vCPUs (Intel Xeon 6975P-C).", "r²SCAN single point with band energies (10 atoms, 288 k-points, bands at 242 k-points): 17 s on 4 vCPUs (AMD EPYC 9R45).", "Together these used 13 vCPU-minutes."]}}